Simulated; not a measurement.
{"formula": "Ag2GaSnTe4", "space_group": "Fmm2", "property": "relaxed structure and formation energy", "method": {"name": "r²SCAN+rVV10", "program": "dft"}, "notes": ["A learned potential took the relaxation's first steps, and DFT finished it. No distortion of lower symmetry was looked for, except any that an order of spins or orbitals brings, so the crystal may be unstable against one.", "The values with spin–orbit coupling rest on a further run, with no atom moved. All the others leave it out.", "The hull is built from a list of measured and predicted phases of these elements, in the same method. Most of those were relaxed by a learned potential and then loosely by DFT, which in a few left the potential's cell as it was.", "In our tests the cohesive energies of 22 transition metals missed by 0.4 eV per atom on average, and a compound carries its elements' errors in proportion.", "The states at the Fermi level are averaged over about 0.1 eV.", "A label such as Te1 counts that element's sites, in the structure's order.", "Our list of phases has no other structure of this formula, so none was compared."], "structure": {"cell": {"a": 8.766, "b": 9.459, "c": 12.51}, "sites": [["Ag", "8b", 0.25, 0.25, 0], ["Ga", "4a", 0, 0, 0.242], ["Sn", "4a", 0, 0, 0.7579], ["Te", "8c", 0, 0.2236, 0.3656], ["Te", "8d", 0.2395, 0, 0.1133]], "relaxed_in": "r²SCAN+rVV10", "before_relaxation": {"source": "a calculated one from the Alexandria database", "space_group": "Fmm2", "cell": {"a": 9.094, "b": 9.37, "c": 12.822}, "sites": [["Ag", "8b", 0.25, 0.25, 0], ["Ga", "4a", 0, 0, 0.2472], ["Sn", "4a", 0, 0, 0.7537], ["Te", "8c", 0, 0.227, 0.3734], ["Te", "8d", 0.2342, 0, 0.1191]]}}, "values": {"formation_energy_eV_per_atom": -0.17, "energy_above_hull_meV_per_atom": 85, "cohesive_energy_eV_per_atom": 3.03, "band_gap_eV": 0.0, "states_at_fermi_level_per_eV_per_atom": 0.24, "unenhanced_sommerfeld_coefficient_mJ_per_K2_per_mol_of_atoms": 0.56, "density_g_per_cm3": 5.86, "volume_Å3_per_atom": 32.42, "magnetic_order": "none", "formation_energy_with_spin_orbit_eV_per_atom": -0.164, "band_gap_with_spin_orbit_eV": 0.0, "states_at_fermi_level_with_spin_orbit_per_eV_per_atom": 0.24, "dimensions_of_bonding": 3, "is_polar": true, "nearest_neighbours_Å": {"Ga–Te": 2.62, "Ag–Te": 2.76, "Sn–Te": 2.91}, "neighbours": {"Ag": "4 Te (2 at 2.76 and 2 at 2.77 Å) [AgTe₄ tetrahedron, angles 105 to 118°]", "Ga": "4 Te (2 at 2.62 and 2 at 2.65 Å) [GaTe₄ tetrahedron, angles 105 to 111°]", "Sn": "4 Te (2 at 2.91 and 2 at 2.94 Å) [SnTe₄ tetrahedron, angles 103 to 125°]", "Te1": "1 Ga at 2.62 Å, 2 Ag at 2.77 Å and 1 Sn at 2.94 Å", "Te2": "1 Ga at 2.65 Å, 2 Ag at 2.76 Å and 1 Sn at 2.91 Å"}, "lowest_mixture_of_other_formulas": [{"formula": "AgGaTe2", "space_group": "I-42d", "share_of_atoms": 0.5, "formation_energy_eV_per_atom": -0.301, "structure_is_from": "the Materials Project"}, {"formula": "AgSnTe2", "space_group": "R-3m", "share_of_atoms": 0.5, "formation_energy_eV_per_atom": -0.208, "structure_is_by_analogy": true}], "energy_above_that_mixture_meV_per_atom": 85}, "notes_on_the_results": {"notes": ["Through its 4 Te, Ag shares corners with 4 Ag (Ag–Te–Ag 104 to 118°), 4 Ga and 4 Sn. Through its 4 Te, Ga shares corners with 8 Ag and 4 Sn. Through its 4 Te, Sn shares corners with 8 Ag and 4 Ga.", "The formation energy is relative to fcc Ag, α-Ga, grey Sn and trigonal Te.", "No lower state came from starting with parallel spins. The first, coarse run had moments, which died in the relaxation."], "on_the_method": {"known_error": "On compounds with a large volume per atom in our tests, it missed measured formation enthalpies by 0.06 eV per atom and volumes by 1.7% on average. Its competing phases and elements may have used any of our builds. Put on one zero, their energies agreed within 0.13 meV per atom in nine of ten, but about one magnetic run in fifty ended in another state."}}, "run_times": {"relaxation_and_ground_state": ["The learned potential PET-MAD, first guess at the structure, which DFT may not use (8 atoms): 16 s on 4 vCPUs (AMD EPYC).", "r²SCAN+rVV10 single point, 4 runs (8 atoms): from 15 s (32 k-points, spin-polarised) to 34 s (128 k-points, spin-polarised, light settings) on 4 vCPUs (AMD EPYC), summing to 90 s.", "r²SCAN+rVV10 single point (8 atoms, 400 k-points): 13 s on 16 vCPUs (AMD EPYC).", "r²SCAN+rVV10 relaxation, 2 runs (8 atoms, 128 k-points, spin-polarised, 12 steps): 39 to 48 s each on 16 vCPUs (AMD EPYC).", "r²SCAN+rVV10 single point with band energies (8 atoms, 6×6×6 k-mesh, bands at 148 k-points): 16 s on 16 vCPUs (AMD EPYC).", "r²SCAN+rVV10 single point with density of states (8 atoms, 75 k-points, 600-point k-mesh for the density of states): 11 s on 16 vCPUs (AMD EPYC).", "r²SCAN+rVV10+SOC single point with density of states (8 atoms, 75 k-points, 600-point k-mesh for the density of states): 33 s on 16 vCPUs (AMD EPYC).", "Together these used 50 vCPU-minutes."]}}